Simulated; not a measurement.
{"formula": "Na2AuH5", "space_group": "I4mm", "property": "refractive index and optical absorption", "method": {"name": "r²SCAN by independent particles, moved to HSE06's gap, without excitons, local fields, phonons or spin–orbit coupling", "program": "dft", "known_error": "In our tests on 54 crystals with direct gaps over 1.2 eV, it missed the refractive index measured below the gap by 3% on average, while Abbe numbers were about a quarter too high, and absorption near the edge was often only half the measured."}, "notes": ["If p, d or f levels of Au form a band edge, spin–orbit coupling mixes them, which can shrink the spread between polarisations.", "The onsets share the error of HSE06's gap. In our tests on 150 semiconductors to which it gave 1 to 4 eV, HSE06 missed the measured gap by 0.3 eV on average, and was up to about 1 eV too narrow in ionic ones.", "Coordinates of k are in the reciprocal axes of the conventional cell.", "The remaining notes are on the crystal's structure and ground state.", "The gap in r²SCAN is typically 20 to 30% too narrow, by our tests."], "values": {"refractive_index_at_long_wavelengths": 2.0, "electronic_permittivity": 4.0, "refractive_index_at_589_nm": 2.14, "refractive_index_at_589_nm_by_polarisation": {"across c": 2.05, "along c": 2.31}, "birefringence_at_long_wavelengths": 0.151, "birefringence_at_589_nm": 0.263, "abbe_number": null, "onset_of_direct_absorption_at_1_per_μm_eV": 2.75, "onset_above_band_gap_eV": 1.05, "onset_of_direct_absorption_at_10_per_μm_eV": 3.1, "direct_absorption_at_589_nm_per_μm": 0, "efficiency_of_an_ideal_solar_cell_0.5_μm_thick_by_direct_absorption_percent": 4.3}, "structure": {"cell": {"a": 5.056, "c": 7.77}, "sites": [["Na", "4b", 0, 0.5, 0], ["Au", "2a", 0, 0, 0.2483], ["H", "2a", 0, 0, 0.0098], ["H", "8c", 0.2275, 0.2275, 0.2684]], "relaxed_in": "r²SCAN", "starting_structure": "a calculated one from the Alexandria database"}, "ground_state": {"method": "r²SCAN", "program": "dft", "energy_above_hull_meV_per_atom": 39, "magnetic_order": "none"}, "notes_on_the_results": {"notes": ["Every transition is moved up by 0.59 eV, which makes the least direct gap 2.75 eV, as in HSE06. The band gap in HSE06 is 1.70 eV, and without phonons nothing is absorbed between the two.", "The transition across r²SCAN's least direct gap, at the zone-boundary point k = (0.5, 0.5, 0), is allowed: its Kane energy 2|p|²/m is 1.72 eV, as a mean over polarisations (0.00 across c and 5.2 along c).", "Some polarisation reaches 1 per μm at 2.75 eV, and at 2.93 eV all of them do, a spread of 0.18 eV. By axis, it is first reached at 2.93 eV across c and 2.75 eV along c.", "Up to 10 eV, the mean ε₂, smoothed by 0.1 eV, has peaks of 3.1 at 3.7 eV, 5.2 at 5.4 eV, 6.7 at 6.2 eV and 3.2 at 8.5 eV.", "The mean index rises by 0.1612 from 656 to 486 nm, for an Abbe number of 7.1, which doesn't count, since the crystal absorbs at or near those wavelengths.", "Sunlight (AM1.5G) offers 22.4 mA/cm² above the band gap of 1.70 eV, of which a film 500 nm thick on a mirror, with no reflection at its front, absorbs 3.5 by direct transitions. With only the radiative loss of a perfect absorber with that gap, a film's efficiency would be 4.3%. With so indirect a gap a real film also absorbs with a phonon's help, as silicon does, and could be far more efficient."]}, "run_times": {"this_property": ["HSE06 single point (8 atoms, 6×6×6 k-mesh): 13 s on 16 vCPUs (Intel Xeon).", "r²SCAN single point with independent-particle optics (8 atoms, 200 k-points, 100-point k-mesh for the optics, 44 bands, k·p interpolation between the k-points): 26 s on 4 vCPUs (Intel Xeon).", "r²SCAN single point with independent-particle optics (8 atoms, 200 k-points, 1 k-point for the optics, 12 empty bands): 9 s on 4 vCPUs (Intel Xeon).", "Together these used 5.8 vCPU-minutes."]}}